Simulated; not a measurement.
{"formula": "Cu5SbCl12", "space_group": "C2/m", "property": "band gap", "method": {"name": "HSE06, without phonons or spin–orbit coupling", "program": "dft", "known_error": "In our tests on 44 magnetic insulators of 3d metals, HSE06 missed the measured gap, mostly an edge of absorption, by 0.7 eV on average, and was usually too wide."}, "notes": ["Whether the gap is direct is left open, since the calculated cell is nearly 6 copies of a smaller one, whose bands it folds together.", "HSE06 with spin–orbit coupling isn't set up here for magnets.", "Spin–orbit coupling, which is left out, may change this gap.", "The remaining notes are on the crystal's structure and ground state.", "r²SCAN binds monovalent Cu in halides too weakly against divalent Cu and the metal, by 0.3 to 0.5 eV for each Cu atom in our tests against measurement. So it makes the real CuCl, CuBr and CuI unstable, and halides with less Cu too stable.", "The ground state's band edges weren't searched for again with spin–orbit coupling, so its gap with that may be too wide. The ground state's two gaps alone don't show whether spin–orbit coupling has inverted the bands.", "r²SCAN+rVV10 can choose the wrong magnetic order, or give one to a crystal that really has none."], "caution": "The crystal's structure or ground state is in some doubt; see the notes after the results.", "structure": {"cell": {"a": 6.702, "b": 10.245, "c": 11.897, "beta": 104.04}, "sites": [["Cu", "2a", 0, 0, 0], ["Cu", "4g", 0, 0.333, 0], ["Cu", "4h", 0, 0.1728, 0.5], ["Sb", "2d", 0, 0.5, 0.5], ["Cl", "4i", 0.094, 0, 0.3884], ["Cl", "4i", 0.3329, 0, 0.8838], ["Cl", "8j", -0.093, 0.3165, 0.6312], ["Cl", "8j", 0.1684, 0.1661, 0.115]], "relaxed_in": "r²SCAN+rVV10", "starting_structure": "a calculated one from the Alexandria database"}, "values": {"band_gap_eV": 0.57, "gap_type": null, "least_direct_gap_eV": null, "band_gap_with_spin_orbit_eV": null, "sizes_of_the_largest_moments_within_atomic_spheres_μB": {"Cu": 0.66, "Cl": 0.14}}, "ground_state": {"method": "r²SCAN+rVV10", "program": "dft", "energy_above_hull_meV_per_atom": 47, "band_gap_eV": 0.11, "band_gap_with_spin_orbit_eV": 0.11, "magnetic_order": "antiferromagnetic", "kind_of_order_is_decided_in_this_method": false}, "notes_on_the_results": {"notes": ["The remaining notes are on the crystal's structure and ground state.", "The crystal's relaxation moved far from the starting structure.", "The magnetic order is undecided, since the lowest states are too close to rank with confidence."]}, "run_times": {"this_property": ["HSE06 single point with band energies, 3 runs (36 atoms, 8 k-points, spin-polarised): from 14 min (bands at 5 k-points) to 18 min (bands at 7 k-points) on 32 vCPUs, summing to 47 min.", "PBEsol+U single point, 2 runs (36 atoms, 4 k-points, spin-polarised): 24 to 97 s each on 4 vCPUs.", "PBEsol+U search for the lowest filling of the orbitals (36 atoms, 4 k-points, spin-polarised, light settings): 59 s on 4 vCPUs (Intel Xeon).", "Together these used 25 vCPU-hours."]}}